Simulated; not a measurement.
{"formula": "Cs2FeI4", "space_group": "P2_1/m", "property": "Bader charges", "method": {"name": "r²SCAN+U+rVV10 (U = 2.5 eV on Fe), with Bader's analysis of the density", "program": "our DFT code", "known_error": "In our tests on over 100 crystals, our DFT code's and VASP's mean charges of an element differed by 0.01 e in the median, and by about 0.3 e at most, in perchlorates, where our DFT code's match a calculation with all the electrons."}, "notes": ["A Bader charge is not an oxidation state: in a salt it's usually smaller, and in an alloy it also counts how the atoms share the space.", "Our own script averages the atoms' charges, and gives any maximum of the density on a bond between two like atoms of a non-metal or metalloid to those atoms.", "The values leave out spin–orbit coupling.", "The remaining notes are on the crystal's structure and ground state.", "In our tests on five chlorides and bromides, the gap in r²SCAN with a U was up to 1.5 eV too narrow.", "r²SCAN+U+rVV10 can choose the wrong magnetic order, or give one to a crystal that really has none."], "structure": {"cell": {"a": 7.717, "b": 8.092, "c": 10.861, "beta": 109.92}, "sites": [["Cs", "2e", 0.1751, 0.25, 0.3995], ["Cs", "2e", 0.3074, 0.25, 0.9704], ["Fe", "2e", 0.6785, 0.25, 0.7742], ["I", "2e", 0.8471, 0.25, 0.0357], ["I", "2e", 0.9165, 0.25, 0.648], ["I", "4f", 0.4537, 0.5071, 0.7091]], "relaxed_in": "r²SCAN+U+rVV10 (U = 2.5 eV on Fe)", "starting_structure": "a calculated one from the Alexandria database"}, "values": {"mean_charges_e": {"Cs": 0.83, "Fe": 1.01, "I": -0.67}, "mean_basin_volumes_Å3": {"Cs": 41.1, "Fe": 15.7, "I": 55.2}}, "ground_state": {"method": "r²SCAN+U+rVV10", "program": "our DFT code", "energy_above_hull_meV_per_atom": 0, "magnetic_order": "antiferromagnetic"}, "run_times": {"this_property": ["Our DFT code, r²SCAN+U+rVV10 single point with Bader charges (28 atoms, 36 k-points, spin-polarised): 1.9 min on 16 vCPUs (Intel Xeon)."]}}